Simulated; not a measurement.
{"formula": "Sr2Mg4Au3In", "space_group": "P-4m2", "property": "electric field gradients and quadrupole couplings", "method": {"name": "r²SCAN", "program": "dft", "known_error": "These runs use's own PAW data, which differ from the ground state's."}, "notes": ["The gradients are for atoms at rest. Vzz is the tensor's principal value of largest size. A coupling is the size of eQVzz/h, for the isotope's tabulated quadrupole moment Q (Stone, IAEA, INDC(NDS)-0833, 2021). A site's number counts its element's sites in the structure's order.", "Spin–orbit coupling is left out, which can move the gradients at and beside Au and In. In our tests it moved some heavy elements' by next to nothing, and Bi's in Bi₂Se₃ by over half."], "caution": "Some of these results are doubtful; see the notes after them.", "structure": {"cell": {"a": 4.601, "c": 11.617}, "sites": [["Sr", "2g", 0, 0.5, 0.2518], ["Mg", "1a", 0, 0, 0], ["Mg", "1b", 0.5, 0.5, 0], ["Mg", "2g", 0, 0.5, 0.6374], ["Au", "1c", 0.5, 0.5, 0.5], ["Au", "2g", 0, 0.5, 0.8682], ["In", "1d", 0, 0, 0.5]], "relaxed_in": "r²SCAN", "starting_structure": "a calculated one from the Alexandria database"}, "values": {"sites": {"Sr": {"Vzz_1e21_V_per_m2": 1.42, "asymmetry": 0.45, "isotope": "87Sr", "quadrupole_coupling_size_MHz": 10.5, "highest_NQR_line_MHz": 1.72}, "Mg1": {"Vzz_1e21_V_per_m2": 0.54, "asymmetry": 0.0, "isotope": "25Mg", "quadrupole_coupling_size_MHz": 2.6, "highest_NQR_line_MHz": 0.781}, "Mg2": {"Vzz_1e21_V_per_m2": 0.51, "asymmetry": 0.0, "isotope": "25Mg", "quadrupole_coupling_size_MHz": 2.46, "highest_NQR_line_MHz": 0.738}, "Mg3": {"Vzz_1e21_V_per_m2": -0.67, "asymmetry": 0.32, "isotope": "25Mg", "quadrupole_coupling_size_MHz": 3.21, "highest_NQR_line_MHz": 0.946}, "Au1": {"Vzz_1e21_V_per_m2": 3.82, "asymmetry": 0.0, "Vzz_axis": "along c", "isotope": "197Au", "quadrupole_coupling_size_MHz": 50.6, "highest_NQR_line_MHz": 25.3}, "Au2": {"Vzz_1e21_V_per_m2": -9.3, "asymmetry": 0.2, "Vzz_axis": "along c (towards a neighbouring Mg)", "isotope": "197Au", "quadrupole_coupling_size_MHz": 123, "highest_NQR_line_MHz": 62.0}, "In": {"Vzz_1e21_V_per_m2": -13.5, "asymmetry": 0.0, "isotope": "115In", "quadrupole_coupling_size_MHz": 251, "highest_NQR_line_MHz": 41.9}}}, "ground_state": {"method": "r²SCAN", "program": "dft", "energy_above_hull_meV_per_atom": 82, "magnetic_order": "none"}, "notes_on_the_results": {"notes": ["At Au1, a coarser mesh of k-points changes the gradient by 12%.", "By Löwdin's projections in the DFT code, Au1's d orbitals hold 9.75 electrons, and dxy + dx²−y² − (dxz + dyz)/2 − dz² is −0.01, with z along the axis of Vzz; Au2's d orbitals hold 9.80 electrons, and dxy + dx²−y² − (dxz + dyz)/2 − dz² is 0.00, with z along the axis of Vzz. These counts move charge from anions to cations, so they compare only between sites with like neighbours, and to about 0.03 electron. A positive imbalance makes Vzz more positive, but uneven p orbitals, which aren't counted, often outweigh it.", "The gradient at Au1 and Au2 is less sure than the known error says. Those of linear gold(I) were 11 to 38% too small, and those of square-planar gold(III) up to 1.9 mm/s off, most of all where the measured one is near zero.", "At Sr, Mg1, Mg2, Mg3 and In, a coarser mesh of k-points may change the gradient by up to a quarter, or by 0.04 × 10²¹ V/m² where it is small."]}, "run_times": {"this_property": ["r²SCAN single point with electric field gradients (10 atoms, 1,620 k-points): 3.2 min on 4 vCPUs (Intel Xeon).", "r²SCAN single point with electric field gradients on a coarser k-mesh as a check (10 atoms, 768 k-points): 56 s on 4 vCPUs (Intel Xeon).", "r²SCAN single point (10 atoms, 384 k-points): 34 s on 4 vCPUs (AMD EPYC).", "Together these used 19 vCPU-minutes."]}}